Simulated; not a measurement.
{"formula": "Ti2NbCu2Zn2", "space_group": "C2/m", "property": "a calculation that gave no result", "of": {"calculation": "magnetocrystalline anisotropy", "settings": {"functional": "r2SCAN", "self-consistent": false}}, "method": {"name": "magnetocrystalline anisotropy, for the crystal as relaxed in r²SCAN", "program": "dft"}, "notes": ["The remaining notes are on the crystal's structure and ground state.", "r²SCAN can give a metal moments that are too large, or that the real one lacks, and can choose the wrong order."], "structure": {"cell": {"a": 8.948, "b": 4.087, "c": 5.576, "beta": 92.47}, "sites": [["Ti", "4i", 0.4056, 0, 0.2874], ["Nb", "2a", 0, 0, 0], ["Cu", "4i", 0.131, 0, 0.4387], ["Zn", "4i", 0.2973, 0, 0.8209]], "relaxed_in": "r²SCAN", "starting_structure": "a calculated one from the Alexandria database"}, "ground_state": {"method": "r²SCAN", "program": "dft", "energy_above_hull_meV_per_atom": 77, "magnetic_order": "antiferromagnetic"}, "notes_on_the_results": {"notes": ["The anisotropy is not settled, since the spins' response to spin–orbit coupling could not be solved."]}, "run_times": {"this_calculation": ["r²SCAN single point with force-theorem magnetic anisotropy, stopped by an error (14 atoms, 225 k-points, spin-polarised): 89 s on 16 vCPUs (Intel Xeon)."]}}